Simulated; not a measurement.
{"formula": "Tl4GeS4", "space_group": "Cc", "property": "orbital make-up of the electronic states", "method": {"name": "r²SCAN+rVV10, with Löwdin's projections of the states", "program": "our DFT code", "known_error": "In our tests on 61 crystals, our DFT code and VASP agreed within 0.05 eV on a centre and 1 point on a share nine times in ten, but another choice of orbitals often changes a share by 10 to 60% of itself, and typically moves a centre by 0.1 eV, or by 0.3 for an early metal's d and 0.7 for a metal's p."}, "notes": ["Our DFT code projects the states on free atoms' orbitals, made orthogonal by Löwdin's method, and our own script averages over energy, so counts and shares are approximate.", "A shell's centre is the mean energy of the middle 80% of its filled states, over all its element's atoms, and its marks are the means around their 10% and 90% points. Its count includes its share of the bonds, so a formally empty shell has one too.", "Energies are from the valence-band top, and states are counted down to −17 eV. A shell may have gaps between its marks, so its centre is a mean and needn't be a level. Weight in a distant band can pull a mark far out, and the centre too.", "The shares of the highest filled and the lowest empty state are means over any states that are degenerate with them. Those within 0.3 eV can differ, since a flatter band nearby can outweigh that state.", "The rest of the states lies in shells that aren't named, such as most elements' outer s, or in no orbital, as between the atoms.", "These states are calculated without spin–orbit coupling, which would split Tl 6p.", "The remaining notes are on the crystal's structure and ground state.", "The gap in r²SCAN+rVV10 is typically 20 to 30% too narrow, by our tests.", "With spin–orbit coupling a gap in r²SCAN+rVV10 is usually too narrow, so it needn't be nearer the real one than the gap without."], "values": {"filled_shells": {"Tl 6s": {"electrons_per_atom": 1.8, "centre_eV": -4.21, "lower_mark_eV": -6.1, "upper_mark_eV": -0.7}, "Tl 6p": {"electrons_per_atom": 1.0, "centre_eV": null, "lower_mark_eV": null, "upper_mark_eV": -0.9}, "Ge 4s": {"electrons_per_atom": 1.2, "centre_eV": -9.92, "lower_mark_eV": -14.0, "upper_mark_eV": -6.4}, "Ge 4p": {"electrons_per_atom": 2.2, "centre_eV": null, "lower_mark_eV": null, "upper_mark_eV": -2.7}, "S 3p": {"electrons_per_atom": 4.6, "centre_eV": -2.13, "lower_mark_eV": -5.5, "upper_mark_eV": -0.6}}, "shares_within_0.3_eV_of_the_valence_band_top_percent": {"S 3p": 66, "Tl 6s": 23, "Tl 6p": 7, "Ge 4p": 1, "the rest": 3}, "shares_within_0.3_eV_of_the_conduction_band_bottom_percent": {"Tl 6p": 60, "S 3p": 15, "Ge 4s": 9, "Tl 6s": 3, "Ge 4p": 2, "the rest": 10}, "shares_of_the_highest_filled_state_percent": {"S 3p": 69, "Tl 6s": 17, "Tl 6p": 11, "Ge 4p": 1, "the rest": 3}, "shares_of_the_lowest_empty_state_percent": {"Tl 6p": 56, "S 3p": 15, "Ge 4s": 15, "Tl 6s": 3, "Ge 4p": 2, "the rest": 10}}, "structure": {"cell": {"a": 12.585, "b": 11.177, "c": 7.548, "beta": 112.21}, "sites": [["Tl", "4a", 0, 0.007, 0], ["Tl", "4a", 0.0919, 0.2939, 0.9849], ["Tl", "4a", 0.1627, 0.3714, 0.5048], ["Tl", "4a", 0.2978, 0.1136, 0.4102], ["Ge", "4a", 0.3719, 0.2121, 0.9559], ["S", "4a", 0.2009, 0.1444, 0.7662], ["S", "4a", 0.3459, 0.3602, 0.1311], ["S", "4a", 0.4582, 0.2812, 0.7704], ["S", "4a", 0.4701, 0.0606, 0.1367]], "relaxed_in": "r²SCAN+rVV10", "starting_structure": "a measured one from the Crystallography Open Database"}, "ground_state": {"method": "r²SCAN+rVV10", "program": "our DFT code", "energy_above_hull_meV_per_atom": 0, "magnetic_order": "none"}, "notes_on_the_results": {"notes": ["Part of Tl 6p lies far down, among the s bands, which pull its lower mark down to −12.6 eV, and can pull its centre too, which comes out at −3.96 eV, so neither is given as a value.", "Part of Ge 4p lies far down, among the s bands, which pull its lower mark down to −12.4 eV, and can pull its centre too, which comes out at −6.33 eV, so neither is given as a value."]}, "run_times": {"this_property": ["Our DFT code, r²SCAN+rVV10 single point with density of states (18 atoms, 36 k-points, 392-point k-mesh for the density of states): 84 s on 16 vCPUs (AMD EPYC)."]}}